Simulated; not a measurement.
{"formula": "Ba2MgRh4Sn3", "space_group": "P-4m2", "property": "orbital make-up of the electronic states", "method": {"name": "r²SCAN, with Löwdin's projections of the states", "program": "our DFT code", "known_error": "In our tests on 61 crystals, our DFT code and VASP agreed within 0.05 eV on a centre and 1 point on a share nine times in ten, but another choice of orbitals often changes a share by 10 to 60% of itself, and typically moves a centre by 0.1 eV, or by 0.3 for an early metal's d and 0.7 for a metal's p."}, "notes": ["Our DFT code projects the states on free atoms' orbitals, made orthogonal by Löwdin's method, and our own script averages over energy, so counts and shares are approximate.", "A shell's centre is the mean energy of the middle 80% of its filled states, over all its element's atoms, and its marks are the means around their 10% and 90% points. Its count includes its share of the bonds, so a formally empty shell has one too.", "Energies are from the Fermi level, and states are counted down to −12 eV, or −17 for Ba 5p, Sn 5s and Sn 5p. A shell may have gaps between its marks, so its centre is a mean and needn't be a level. Weight in a distant band can pull a mark far out, and the centre too.", "Densities of states are of both spins, and are converged to about 5%, except beside narrow peaks and in dips. Those at the Fermi level are averaged over about 0.1 eV, so beside a steep edge they take in its tail.", "The rest of the states lies in shells that aren't named, such as most elements' outer s, or in no orbital, as between the atoms. Most metals' empty p shells aren't projected on, so their neighbours' counts and shares take in part of that weight.", "The empty d shell of Ba is projected on for the shares, and not for the counts.", "The d shell of Ba is wide enough to take in part of the neighbours' states, so its weight at the Fermi level can be too high.", "These states are calculated without spin–orbit coupling, which would split Ba 5p and Sn 5p."], "values": {"filled_shells": {"Ba 5p": {"electrons_per_atom": 6.0, "centre_eV": -13.38, "lower_mark_eV": -13.5, "upper_mark_eV": -12.5}, "Rh 4d": {"electrons_per_atom": 8.7, "centre_eV": -2.16, "lower_mark_eV": -3.6, "upper_mark_eV": -1.2}, "Sn 5s": {"electrons_per_atom": 1.5, "centre_eV": -7.73, "lower_mark_eV": -8.5, "upper_mark_eV": -4.0}, "Sn 5p": {"electrons_per_atom": 2.9, "centre_eV": -2.9, "lower_mark_eV": -4.8, "upper_mark_eV": -0.6}}, "states_at_the_fermi_level_per_eV_per_atom": 0.46, "mean_states_per_eV_per_atom_in_ranges_from_the_fermi_level": {"−1.5 to 0 eV": 0.59, "−0.3 to 0 eV": 0.45, "0 to 0.3 eV": 0.51, "0 to 1.5 eV": 0.59}, "shares_at_the_fermi_level_percent": {"Rh 4d": 36, "Sn 5p": 28, "Ba 5d": 19, "Sn 5s": 3, "the rest": 13}, "states_at_the_fermi_level_per_eV_per_atom_of_its_element": {"Ba 5d": 0.44, "Rh 4d": 0.42, "Sn 5s": 0.053, "Sn 5p": 0.43}}, "structure": {"cell": {"a": 4.524, "c": 11.216}, "sites": [["Ba", "2g", 0, 0.5, 0.2515], ["Mg", "1a", 0, 0, 0], ["Rh", "1c", 0.5, 0.5, 0.5], ["Rh", "1d", 0, 0, 0.5], ["Rh", "2g", 0, 0.5, 0.8685], ["Sn", "1b", 0.5, 0.5, 0], ["Sn", "2g", 0, 0.5, 0.6212]], "relaxed_in": "r²SCAN", "starting_structure": "a calculated one from the Alexandria database"}, "ground_state": {"method": "r²SCAN", "program": "our DFT code", "energy_above_hull_meV_per_atom": 61, "magnetic_order": "none"}, "notes_on_the_results": {"notes": ["Within 1.5 eV of the Fermi level the density of states, per eV and atom and averaged over about 0.1 eV, is highest (2.00) at the lower end of that range. Within 1.5 eV of the Fermi level it is lowest (0.38) at −0.50 eV."]}, "run_times": {"this_property": ["Our DFT code, r²SCAN single point with density of states, 2 runs (10 atoms, 256 k-points, 1,350-point k-mesh for the density of states): 40 to 45 s each on 16 vCPUs (AMD EPYC).", "Of these, the runs added for the analysis of the shells (methods run: r²SCAN) used 12 vCPU-minutes.", "Of these, the runs added for the analysis of the Fermi level (methods run: r²SCAN) used 11 vCPU-minutes.", "A calculation may also rest on runs that weren't added for it."]}}